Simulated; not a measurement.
{"formula": "Ba2MnBr6", "space_group": "P2_1/c", "property": "electric field gradients and quadrupole couplings", "method": {"name": "r²SCAN+U+rVV10 (U = 1.7 eV on Mn)", "program": "dft", "known_error": "In our tests on 74 crystals, none a known magnet or with a U, 83 quadrupole couplings lay typically 10% from the measured ones, but small ones can be far off, and in four salts with nearly degenerate d orbitals Fe's Mössbauer splittings were mostly 1.6 to 3 times too large."}, "notes": ["The gradients are for atoms at rest. Vzz is the tensor's principal value of largest size. A coupling is the size of eQVzz/h, for the isotope's tabulated quadrupole moment Q (Stone, IAEA, INDC(NDS)-0833, 2021). A site's number counts its element's sites in the structure's order.", "The gradients are those of the magnetic state, whose order, uneven filling of the orbitals or slight distortion can give a site a gradient or an asymmetry that the structure's symmetry forbids. Where it makes a site's atoms differ, the largest is given. An NQR line leaves out the hyperfine field of that order, which would split it.", "The remaining notes are on the crystal's structure and ground state.", "In our tests on five chlorides and bromides, the gap in r²SCAN with a U was up to 1.5 eV too narrow.", "r²SCAN+U+rVV10 can choose the wrong magnetic order, or give one to a crystal that really has none."], "caution": "Some of these results are doubtful; see the notes after them.", "structure": {"cell": {"a": 6.917, "b": 8.281, "c": 12.081, "beta": 123.49}, "sites": [["Ba", "4e", 0.2873, 0.106, 0.7427], ["Mn", "2a", 0, 0, 0], ["Br", "4e", 0.1621, 0.0194, 0.2555], ["Br", "4e", 0.2101, 0.7032, 0.049], ["Br", "4e", 0.3734, 0.1672, 0.0471]], "relaxed_in": "r²SCAN+U+rVV10 (U = 1.7 eV on Mn)", "starting_structure": "a calculated one from the Alexandria database"}, "values": {"sites": {"Ba": {"Vzz_1e21_V_per_m2": 3.41, "asymmetry": 0.98, "isotope": "137Ba", "quadrupole_coupling_size_MHz": 19.4, "highest_NQR_line_MHz": 11.2}, "Mn": {"Vzz_1e21_V_per_m2": 2.15, "asymmetry": 0.9, "isotope": "55Mn", "quadrupole_coupling_size_MHz": 17.1, "highest_NQR_line_MHz": 4.61}, "Br1": {"Vzz_1e21_V_per_m2": 7.51, "asymmetry": 0.69, "Vzz_axis": "at 16° to its shortest bond (to Mn)", "isotope": "79Br", "quadrupole_coupling_size_MHz": 56.1, "highest_NQR_line_MHz": 30.2}, "Br2": {"Vzz_1e21_V_per_m2": -11.9, "asymmetry": 0.71, "Vzz_axis": "at 74° to its shortest bond (to Mn)", "isotope": "79Br", "quadrupole_coupling_size_MHz": 88.5, "highest_NQR_line_MHz": 47.8}, "Br3": {"Vzz_1e21_V_per_m2": 5.81, "asymmetry": 0.88, "Vzz_axis": "towards a neighbouring Mn", "isotope": "79Br", "quadrupole_coupling_size_MHz": 43.4, "highest_NQR_line_MHz": 24.3}}}, "ground_state": {"method": "r²SCAN+U+rVV10", "program": "dft", "energy_above_hull_meV_per_atom": 5, "magnetic_order": "antiferromagnetic"}, "notes_on_the_results": {"notes": ["By Löwdin's projections, Br1's p orbital along the axis of Vzz holds 1.81 electrons, and the two across it 1.84 each on average; Br2's p orbital along the axis of Vzz holds 1.89 electrons, and the two across it 1.81 each on average; Br3's p orbital along the axis of Vzz holds 1.82 electrons, and the two across it 1.83 each on average. These counts move charge from anions to cations, so they compare only between sites with like neighbours, and to about 0.03 electron. In our tests an imbalance of under 0.2 electron followed the gradient poorly.", "Where the asymmetry is near 1, Vzz's sign and axis say little."]}, "run_times": {"this_property": ["r²SCAN+U+rVV10 single point with electric field gradients (18 atoms, 72 k-points, spin-polarised): 39 s on 16 vCPUs (AMD EPYC).", "r²SCAN+U+rVV10 single point (18 atoms, 72 k-points, spin-polarised): 76 s on 16 vCPUs (Intel Xeon).", "Together these used 31 vCPU-minutes."]}}